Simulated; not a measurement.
{"formula": "Ca2Ag4Zn5", "space_group": "Fmmm", "property": "Bader charges", "method": {"name": "r²SCAN, with Bader's analysis of the density", "program": "our DFT code", "known_error": "In our tests on over 100 crystals, our DFT code's and VASP's mean charges of an element differed by 0.01 e in the median, and by about 0.3 e at most, in perchlorates, where our DFT code's match a calculation with all the electrons."}, "notes": ["A Bader charge is not an oxidation state: in a salt it's usually smaller, and in an alloy it also counts how the atoms share the space.", "Our own script averages the atoms' charges, and gives any maximum of the density on a bond between two like atoms of a non-metal or metalloid to those atoms.", "Electrons between the atoms, as in an electride, count as an atom's unless the density has a maximum there."], "values": {"mean_charges_e": {"Ca": 1.42, "Ag": -0.63, "Zn": -0.06}, "mean_basin_volumes_Å3": {"Ca": 14.8, "Ag": 22.9, "Zn": 18.7}}, "structure": {"cell": {"a": 5.395, "b": 9.217, "c": 17.261}, "sites": [["Ca", "8i", 0, 0, 0.3655], ["Ag", "16m", 0, 0.1625, 0.128], ["Zn", "4a", 0, 0, 0], ["Zn", "8e", 0.25, 0.25, 0], ["Zn", "8f", 0.25, 0.25, 0.25]], "relaxed_in": "r²SCAN", "starting_structure": "a calculated one from the Alexandria database"}, "ground_state": {"method": "r²SCAN", "program": "our DFT code", "energy_above_hull_meV_per_atom": 36, "magnetic_order": "none"}, "run_times": {"this_property": ["Our DFT code, r²SCAN single point with Bader charges (11 atoms, 405 k-points): 44 s on 4 vCPUs (AMD EPYC)."]}}